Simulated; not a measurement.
{"formula": "AgAu2Bi", "space_group": "P4/mmm", "property": "band gap", "method": {"name": "HSE06, without phonons or spin–orbit coupling, but for the values that name the coupling", "program": "dft", "known_error": "In our tests HSE06 closed several narrow gaps, of up to 0.3 eV, and an optical one of 0.75 eV. A zero can also be false where the real crystal has a lower symmetry."}, "values": {"band_gap_eV": 0.0, "band_gap_with_spin_orbit_eV": 0.0}, "structure": {"cell": {"a": 4.375, "c": 4.269}, "sites": [["Ag", "1a", 0, 0, 0], ["Au", "2e", 0, 0.5, 0.5], ["Bi", "1c", 0.5, 0.5, 0]], "relaxed_in": "r²SCAN", "starting_structure": "a calculated one from the Alexandria database"}, "ground_state": {"method": "r²SCAN", "program": "dft", "energy_above_hull_meV_per_atom": 131, "band_gap_eV": 0.0, "band_gap_with_spin_orbit_eV": 0.0, "magnetic_order": "none"}, "notes_on_the_results": {"notes": ["When HSE06 is made self-consistent with spin–orbit coupling, there is still no gap."]}, "run_times": {"this_property": ["HSE06 single point with band energies (4 atoms, 250 k-points, bands at 8 k-points): 10 s on 16 vCPUs (Intel Xeon).", "r²SCAN+SOC single point with band energies (4 atoms, 320 k-points, with a search for the band edges over many further k-points): 6 s on 16 vCPUs (AMD EPYC).", "HSE06+SOC single point with band energies (4 atoms, 250 k-points, bands at 5 k-points): 49 s on 16 vCPUs (AMD EPYC).", "Together these used 17 vCPU-minutes."]}}